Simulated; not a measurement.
{"material": "amorphous Ti₆₈Bi₃₂ oxide", "nominal_atomic_percent": {"Bi": 11.27, "O": 64.79, "Ti": 23.94}, "how_its_cells_were_made": "The learned potential PET-MAD-S 1.6 cooled 6 melts of about 100 atoms (starting temperature 3400 to 3700 K) at 75 to 82 K/ps, with its pressure corrected to DFT's, to 45% of their starting temperature, and then to 300 K in a few ps. VASP, in r²SCAN+rVV10 without spin, then relaxed each glass's atoms and volume at 0 K. Springs kept the hot anions from pairing. So fast a quench leaves more disorder than a real glass has, and the composition may really crystallise or unmix.", "cell": "Number 3 of 5. One cell's values scatter about the glass's.", "atoms_in_the_cell": {"Bi": 12, "O": 66, "Ti": 24}, "structure": {"method": "A learned potential's quench, last relaxed in r²SCAN+rVV10 by our DFT code.", "cubic_cell_side_angstrom": 11.07, "positions_angstrom": {"Bi": [[4.26, 1.73, 1.54], [7.45, 10.57, 6.73], [1.75, 0.54, 3.57], [4.23, 1.71, 5.58], [9.13, 10.28, 9.87], [0.99, 0.41, 7.14], [5.82, 4.87, 3.93], [6.28, 10.02, 3.34], [9.62, 4.6, 2.99], [8.41, 5.18, 6.94], [9.96, 8.27, 7.14], [3.9, 7.95, 1.73]], "O": [[4.6, 8.32, 7.43], [10.8, 10.05, 2.4], [3.05, 7.23, 5.23], [8.39, 6.36, 2.92], [5.97, 10.84, 8.2], [7.98, 3.92, 4.29], [3.76, 4.11, 4.21], [11.0, 2.33, 7.19], [1.99, 3.67, 10.39], [1.02, 9.75, 11.05], [10.54, 7.56, 0.89], [6.27, 0.98, 5.28], [10.07, 0.18, 8.17], [2.77, 5.68, 1.92], [2.58, 6.99, 8.61], [0.89, 4.28, 4.15], [10.43, 2.51, 10.64], [8.73, 7.1, 5.7], [6.36, 5.91, 0.62], [7.99, 1.07, 9.27], [2.04, 8.44, 2.8], [9.5, 6.51, 8.26], [3.6, 10.04, 0.92], [1.35, 9.89, 5.02], [4.58, 2.73, 10.33], [8.29, 9.31, 3.68], [5.02, 3.8, 1.55], [0.91, 7.44, 6.41], [4.72, 8.55, 3.71], [2.66, 9.48, 9.1], [6.33, 8.72, 1.48], [6.59, 2.04, 2.93], [1.6, 1.81, 5.31], [8.7, 3.31, 1.51], [2.34, 2.65, 2.33], [2.24, 1.32, 0.28], [3.83, 5.56, 10.47], [8.2, 9.19, 8.28], [10.84, 7.66, 3.89], [3.52, 3.09, 7.84], [4.17, 5.71, 7.21], [5.36, 7.88, 9.95], [9.02, 1.11, 4.13], [5.96, 6.54, 5.27], [6.16, 0.93, 0.32], [1.63, 4.72, 6.83], [2.12, 7.54, 0.31], [5.81, 5.17, 8.95], [3.56, 10.95, 6.73], [3.88, 0.66, 3.74], [5.86, 3.78, 5.83], [1.74, 1.08, 8.96], [10.08, 4.52, 5.9], [4.14, 0.45, 9.56], [9.2, 5.34, 10.91], [8.34, 2.12, 6.52], [8.38, 7.95, 10.57], [0.65, 6.18, 10.07], [6.06, 2.56, 8.17], [10.97, 1.72, 2.12], [6.17, 9.35, 5.54], [10.82, 8.48, 9.24], [8.97, 3.69, 8.68], [0.66, 4.42, 1.26], [7.06, 3.22, 10.74], [8.51, 0.51, 1.3]], "Ti": [[4.92, 7.92, 5.53], [7.36, 1.99, 1.31], [9.9, 6.86, 10.25], [4.24, 10.06, 8.09], [9.76, 0.45, 2.57], [4.5, 6.59, 8.95], [1.41, 8.18, 4.65], [0.81, 2.67, 0.68], [0.58, 3.63, 5.89], [9.01, 7.67, 3.96], [2.64, 10.71, 10.64], [9.29, 1.98, 8.0], [7.64, 2.14, 4.73], [2.95, 2.39, 9.42], [2.38, 4.31, 3.09], [8.93, 3.63, 10.57], [2.39, 6.35, 6.84], [5.46, 4.47, 11.0], [5.14, 4.02, 7.55], [1.94, 5.44, 0.16], [0.64, 8.71, 1.5], [6.72, 7.63, 0.14], [6.0, 1.35, 9.53], [1.49, 8.08, 9.74]]}}, "density": {"method": "The volume that VASP's r²SCAN+rVV10 gave after the learned potential's quench.", "known_error": "It was 4% from the measured density (root mean square) in 45 oxide glasses and dense films.", "g_per_cm3": 5.77}, "thermal_conductivity": {"method": "Calculated by the harmonic theory of Allen and Feldman, in r²SCAN+rVV10 without spin, by our plane-wave PAW DFT code. That relaxed the cell's atoms again at its volume, to 0.003 eV/Å, and found its force constants by perturbation theory, at 500 eV and Γ. They were interpolated to 4×4×4 wavevectors, with the long-ranged forces of the Born charges. A mode's diffusivity sums its couplings to the others by the heat flux, and we gave that sum's delta function a Gaussian's standard deviation of 1.1 meV, which is four spacings of the lower half of the modes. The modes have Bose–Einstein statistics, and the structure is frozen at every temperature. Anharmonicity, the long free paths of sound waves, any electrons' heat and a film's interfaces are left out.", "known_error": "It usually reads low, and it failed its check on films. For about 55 bulk oxide glasses at room temperature, it gave a median 0.8 of the measured value, and 0.65 to 1.1 for eight in ten. About a quarter of those were measured as diffusivities, which we multiplied by our own heat capacities. For 19 oxide and nitride films the median was 0.8 too, but that range was 0.5 to 1.6, and it predicted the changes between one laboratory's films no better than assuming none. In–Zn and In–Ga–Zn oxides read 0.45 to 0.75, and no oxide of Hf or Zr could be checked. Other temperatures are nearly unchecked, and the cold values can be much lower still, as Si₃N₄'s was at 100 K.", "at_300_k_w_per_m_k": 0.857, "along_x_y_and_z_at_300_k_w_per_m_k": [0.904, 0.818, 0.848], "by_temperature_w_per_m_k": {"100 K": 0.402, "150 K": 0.575, "200 K": 0.701, "250 K": 0.792, "300 K": 0.857, "400 K": 0.938, "500 K": 0.985, "600 K": 1.01}}, "dielectric_response": {"method": "Perturbation theory in r²SCAN+rVV10 by our DFT code, on a shifted 2×2×2 mesh, with the ions' part from the harmonic modes at Γ. One soft mode can dominate that part in a cell.", "known_error": "These weren't themselves checked against measurements. In 356 oxide cells both constants were a median 2% above those of a method in VASP, whose static constant erred by about 25% against measured oxides. That one was 1.6 to 1.8 times too high for five of nine films with much La or Zr, and only 0.4 to 0.6 of the four highest measured constants, those of Nb₂O₅, SrTa₂O₆, LaLuO₃ and a bismuth borate.", "electronic_dielectric_constant": 5.4, "static_dielectric_constant": 28.5, "mean_born_charges_e": {"Bi": 4.47, "O": -2.68, "Ti": 5.13}}, "notes_on_the_results": {"remarks": ["One melt gave no relaxation. The relaxation stalled."]}, "run_times": ["r²SCAN+rVV10 relaxation, perturbation theory with a field and Allen–Feldman sums in our DFT code (102 atoms): 627 s on 16 vCPUs (AMD EPYC)."]}